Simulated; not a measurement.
{"formula": "C27H27NO4", "space_group": "P1", "property": "spin–orbit splittings at the band edges", "method": {"name": "r²SCAN with spin–orbit coupling", "program": "dft", "known_error": "In our tests on 11 semiconductors with no atom heavier than tellurium, r²SCAN's split-off energies were typically 5% under the measured ones (in Carrier and Wei, arXiv:cond-mat/0403409), while its gaps are usually too narrow, and its spin splittings have had only one test against measurement (Sakano et al., arXiv:1205.3005)."}, "notes": ["The bands, and so the gap, were made self-consistent with spin–orbit coupling, with no atom moved.", "Coordinates of k are in the reciprocal axes of the conventional cell.", "The remaining notes are on the crystal's structure and ground state.", "In a crystal of molecules, the gap in r²SCAN+rVV10 was typically 35 to 45% narrower than by G₀W₀ in our tests."], "values": {"r²SCAN_gap_without_the_coupling_eV": 4.09, "r²SCAN_gap_with_the_coupling_eV": 4.09, "valence_top_at": "zone-boundary point k = (0.5, 0, 0)", "conduction_bottom_at": "zone-boundary point k = (0, 0, 0.5)", "valence_spin_splitting_meV": 0, "valence_spin_splitting_coefficient_α_eV_Å": "under 0.05", "conduction_spin_splitting_meV": 0, "conduction_spin_splitting_coefficient_α_eV_Å": "under 0.05"}, "structure": {"cell": {"a": 6.135, "b": 8.052, "c": 11.714, "alpha": 71.85, "beta": 83.71, "gamma": 68.13}, "sites": [["C", "1a", 0, 0, 0], ["C", "1a", 0.008, 0.054, 0.7773], ["C", "1a", 0.0475, 0.4219, 0.515], ["C", "1a", 0.0727, 0.4816, 0.9279], ["C", "1a", 0.057, 0.8841, 0.6221], ["C", "1a", 0.1047, 0.9461, 0.1118], ["C", "1a", 0.1355, 0.3397, 0.763], ["C", "1a", 0.1386, 0.4483, 0.057], ["C", "1a", 0.1324, 0.9632, 0.8998], ["C", "1a", 0.152, 0.9694, 0.6797], ["C", "1a", 0.1723, 0.8165, 0.5279], ["C", "1a", 0.3433, 0.8386, 0.127], ["C", "1a", 0.3702, 0.8528, 0.9172], ["C", "1a", 0.3703, 0.9826, 0.6401], ["C", "1a", 0.3874, 0.8325, 0.4886], ["C", "1a", 0.4732, 0.7891, 0.0303], ["C", "1a", 0.4854, 0.9161, 0.5454], ["C", "1a", 0.6677, 0.3903, 0.4277], ["C", "1a", 0.7103, 0.3325, 0.5504], ["C", "1a", 0.7132, 0.3826, 0.7905], ["C", "1a", 0.7365, 0.0128, 0.2426], ["C", "1a", 0.8127, 0.4685, 0.3476], ["C", "1a", 0.9003, 0.3475, 0.597], ["C", "1a", 0.9409, 0.2793, 0.7334], ["C", "1a", 0.937, 0.2417, 0.1462], ["C", "1a", 0.9703, 0.0378, 0.2064], ["C", "1a", 1.0033, 0.4833, 0.3919], ["H", "1a", 0.0152, 0.5617, 0.0892], ["H", "1a", 0.1196, 0.5423, 0.3304], ["H", "1a", 0.0847, 0.9879, 0.2847], ["H", "1a", 0.0967, 0.4864, 0.7119], ["H", "1a", 0.0916, 0.7519, 0.485], ["H", "1a", 0.2006, 0.4323, 0.5457], ["H", "1a", 0.2558, 0.2075, 0.9442], ["H", "1a", 0.3077, 0.2584, 0.7361], ["H", "1a", 0.3165, 0.4469, 0.0607], ["H", "1a", 0.4267, 0.7981, 0.2134], ["H", "1a", 0.4559, 0.044, 0.6825], ["H", "1a", 0.4784, 0.8138, 0.8438], ["H", "1a", 0.4794, 0.7784, 0.416], ["H", "1a", 0.5204, 0.3745, 0.3945], ["H", "1a", 0.5687, 0.3439, 0.777], ["H", "1a", 0.657, 0.702, 0.0408], ["H", "1a", 0.5973, 0.2704, 0.6114], ["H", "1a", 0.6525, 0.931, 0.5155], ["H", "1a", 0.6235, 0.0579, 0.1648], ["H", "1a", 0.6673, 0.533, 0.7479], ["H", "1a", 0.6422, 0.0949, 0.303], ["H", "1a", 0.7333, 0.3565, 0.8864], ["H", "1a", 0.7764, 0.5164, 0.2521], ["H", "1a", 0.7665, 0.8655, 0.2884], ["H", "1a", 0.8267, 0.8924, 0.8293], ["H", "1a", 0.8144, 0.0827, 0.9881], ["H", "1a", 0.8896, 0.8711, 0.6511], ["O", "1a", 0.144, 0.2689, 0.1347], ["O", "1a", 0.7548, 0.3641, 0.1042], ["O", "1a", 0.789, 0.0268, 0.7928], ["O", "1a", 0.9552, 0.6389, 0.866], ["N", "1a", 0.1572, 0.3305, 0.8875]], "relaxed_in": "r²SCAN+rVV10", "starting_structure": "a measured one from the Crystallography Open Database"}, "ground_state": {"method": "r²SCAN+rVV10", "program": "dft", "energy_above_hull_meV_per_atom": 172, "magnetic_order": "none"}, "notes_on_the_results": {"notes": ["Without the coupling, neither edge is a threefold level that lies clear of the other bands, so no split-off energy is given.", "Spins at the valence edge: the band's two branches lie within 1 meV of each other. Near the zone-boundary point k = (0.5, 0, 0) they have no splitting that is linear in k, or one with a coefficient under 0.05 eV Å.", "Spins at the conduction edge: the band's two branches lie within 1 meV of each other. Near the zone-boundary point k = (0, 0, 0.5) they have no splitting that is linear in k, or one with a coefficient under 0.05 eV Å.", "The remaining notes are on the crystal's structure and ground state.", "Its volume ends 7% smaller than in the measured structure from which it began. The calculation leaves out thermal and zero-point expansion."]}, "run_times": {"this_property": ["r²SCAN single point, 2 runs (59 atoms): 17 s (24 k-points) and 32 s (90 k-points) on 16 vCPUs (Intel Xeon).", "r²SCAN single point with band energies, 2 runs (59 atoms, 24 k-points): 34 s (bands at 67 k-points) and 65 s (bands at 111 k-points) on 16 vCPUs (Intel Xeon).", "r²SCAN+SOC single point with band energies (59 atoms, 24 k-points, with a search for the band edges over many further k-points): 96 s on 16 vCPUs (Intel Xeon).", "Together these used 65 vCPU-minutes."]}}